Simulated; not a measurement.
{"material": "A free film of polar orthorhombic (Pca2₁) HfO2 with (001) faces, 6 layers of cations thick, in a 1×2 cell, at its crystal's own lattice, with 2 × (OH⁻ added on the polarisation's positive face and H⁺ added on its negative one) in the cell, doped with 1 × (1 Ba for Hf and 1 O vacancy) in the cell", "series": ["A free film of polar orthorhombic (Pca2₁) HfO2 with (001) faces, 6 layers of cations thick, in a 1×2 cell, at its crystal's own lattice, with 2 × (OH⁻ added on the polarisation's positive face and H⁺ added on its negative one) in the cell, doped with 1 × (a dopant's neutral group) in the cell. What changes is the dopant.", "A free film of HfO2, 6 layers of cations thick, with 4 in each, at its crystal's own lattice, doped with 1 × (1 Ba for Hf and 1 O vacancy) in the cell. What changes is the phase and its face.", "A free film of a compound in the phase polar orthorhombic (Pca2₁) with (001) faces, 6 layers of cations thick, in a 1×2 cell, at its crystal's own lattice, with 2 × (OH⁻ added on the polarisation's positive face and H⁺ added on its negative one) in the cell, doped with 1 × (1 Ba for the host's cation and 1 O vacancy) in the cell. What changes is the compound."], "method": "Plane-wave PAW DFT in VASP 6.6.1, with static nuclei and a 600 eV cutoff, on a neutral periodic film of Hf23BaO49H4 with 14 Å of vacuum and a dipole correction. It was cut from the crystal's r²SCAN+rVV10 structure (indexed on a cell of 5.225, 5.015 and 5.038 Å at 90.0°, 90.0° and 90.0°), with a face of 5.015 × 10.449 Å at 90.0°. Energies are on a 2×1 k-mesh that is shifted off Γ. Levels are on a 2×1 one with Γ, which can miss a band's edge, and so are HSE06's energies, as differences from r²SCAN+rVV10's. One-shot HSE06 is HSE06's energy and levels on r²SCAN+rVV10's orbitals, without self-consistency. There is no vibrational energy, substrate or electrode. The cell has 24 cation sites, 4 in each layer, so the dopants aren't dilute. At each depth the learned potential PET-MAD, with an electrostatic term of ours, searched their sites and surroundings, from the undoped film's r²SCAN+rVV10 structure. The dopants stay in the named layers of cations, or for an anion beside them, and anything that only balances their charge may lie about a layer further. The middle is only 2 layers under a face's, so it isn't the bulk. It is both central layers, which dopants may share, so the sign of the vacuum's step there can depend on which the search took. The faces' water and hydroxyls start as in the undoped film. Their protons may move, and their O may be replaced or taken, but they weren't otherwise searched again. A vacancy is the undoped film's site that ends empty, so one at an adsorbed water's or hydroxyl's place means that this has filled the vacancy in the lattice. r²SCAN+rVV10 relaxed the lowest few, with every atom free and steps from PET-MAD, and the other functionals' values are single points on the lowest that keeps the phase, or failing that the lowest. For the solution energy the undoped film takes up 1 cation of rock-salt BaO and gives off 1 cation of monoclinic HfO2. By our own mark, a doped film keeps its phase if the bonds of the half of its cations that lie furthest from the dopants are, as vectors, within 0.16 Å of the undoped film's on average.", "known_errors": ["r²SCAN+rVV10's segregation energies, against 4 estimated from annealed surfaces (Y in ZrO2 and Al2O3, Ca in MgO and Mg in Al2O3): 143% off on average (our mark is 50%), and 3 are too large in size; 4 of 4 have the right sign. This missed our marks. Their trends across dopants, and the solution energies, are unchecked.", "The crystals' ionisation energies in HSE06, one-shot or self-consistent, against 9 from photoemission on oxides and GaN: 7% off on average (our mark is 10%), and 3 are too large in size; the changes between them are 71% off (mark 50%), and 24 of 27 go the right way. This missed our marks.", "A search with twice the effort, from another seed, found a lower form, by over 0.05 eV a cell, in 3 of 35 of the dopants' depths that keep their phase. The largest gain was 1.05 eV a cell, or 70% of their mean solution energy.", "With hydrogen on the faces, the levels depend on which of several nearly tied arrangements is lowest. In 33 of our first 94 watered films with several forms, those within 0.1 eV of each other differed by over 0.5 eV in the vacuum's step, and by up to 1.9 eV, or 30% of an ionisation energy.", "In PBEsol, Quantum ESPRESSO's energies for each area differ from VASP's by 1.1% on average, in 82 of our bare films.", "On average over the 348 of our bare HfO2 films that had both, one-shot HSE06 differs from self-consistent HSE06 by 0.3% in the energy for each area, +0.05 eV (+0.6%) in the ionisation energy and +0.13 eV (+2.5%) in the gap.", "Another code, our DFT code, with its own PAW files, puts the polar, antipolar and tetragonal crystals' r²SCAN+rVV10 energies over the monoclinic's within 2.1 meV per cation of VASP's, and within 3.5%.", "A dopant's own empty level may be further off. One-shot gaps are wider than self-consistent ones by 10% in TiO2, 32% in CeO2, and within 5% of them in our other compounds that had both.", "A doped film often has several nearly tied forms, and which is lowest can change the vacuum's step by 1 eV, or as much as its whole size."], "doubts": ["Some of these results are doubtful; see the notes after them."], "thickness_at_the_crystal's_density_nm": 1.51, "the_polarisation's_positive_face": "bottom", "segregation_energy_eV_per_Ba": {"about": "The film's energy with the dopants there, over that with them in its middle.", "in the top layer": {"r²SCAN+rVV10": -2.896, "r²SCAN": -2.824, "PBEsol": -2.584, "LDA": -2.673, "one-shot HSE06": -2.725, "methods_agree_on_the_sign": "yes"}, "in the bottom layer": {"r²SCAN+rVV10": -2.502, "r²SCAN": -2.461, "PBEsol": -2.219, "LDA": -2.218, "one-shot HSE06": -2.345, "methods_agree_on_the_sign": "yes"}}, "about_the_edges": "Against the vacuum beside each face. The film's own edges are its last filled and first empty levels, wherever in the film they lie.", "the_undoped_film's_own_edges_eV": {"r²SCAN+rVV10": {"top": {"ionisation_energy": 5.83, "electron_affinity": 1.64}, "bottom": {"ionisation_energy": 6.91, "electron_affinity": 2.72}, "gap": 4.19}, "one-shot HSE06": {"top": {"ionisation_energy": 6.58, "electron_affinity": 1.32}, "bottom": {"ionisation_energy": 7.66, "electron_affinity": 2.4}, "gap": 5.26}}, "about_the_sites": "Coordinations are Hoppe's effective ones, with their weighted bond lengths, and charges are Bader's. A vacancy's place is the undoped film's O site that is left over when the others are paired with the doped film's anions. Those often move so that two or more sites share the vacancy, and another of them, a few Å away, could then as well have been given.", "with_the_dopants": {"in the top layer": {"search": "PET-MAD relaxed 983 starts, of which 0 left the phase, and r²SCAN+rVV10 relaxed 5. Of PET-MAD's starts, 8 came from the forms that like dopants or hosts take. The others ended +0.12, +0.28, +0.38 and +0.38 eV from this one.", "r²SCAN+rVV10_change_in_the_bonds_far_from_them_A": 0.01, "that_change_in_each_layer_from_the_top_A": [0.66, 0.31, 0.06, 0.02, 0.01, 0.0], "solution_energy_eV_per_Ba": {"r²SCAN+rVV10": -2.253, "r²SCAN": -2.244, "PBEsol": -2.177, "LDA": -2.342, "one-shot HSE06": -2.266, "methods_agree_on_the_sign": "yes"}, "change_from_the_undoped_film_in_the_top's_vacuum_over_the_bottom's_eV": {"r²SCAN+rVV10": 0.57, "r²SCAN": 0.57, "PBEsol": 0.55, "LDA": 0.57}, "the_film's_own_edges_eV": {"r²SCAN+rVV10": {"top": {"ionisation_energy": 6.34, "electron_affinity": 1.91}, "bottom": {"ionisation_energy": 6.84, "electron_affinity": 2.42}, "gap": 4.43}, "one-shot HSE06": {"top": {"ionisation_energy": 7.1, "electron_affinity": 1.5}, "bottom": {"ionisation_energy": 7.61, "electron_affinity": 2.0}, "gap": 5.6}}, "r²SCAN+rVV10_sites": [{"what": "Ba", "depth_under_the_top_layer_A": -0.64, "coordination": 6.1, "bond_A": 2.741, "bader_charge_e": 1.63}, {"what": "O vacancy", "depth_under_the_top_layer_A": 1.4, "distances_to_those_before_A": [2.65]}]}, "in the middle": {"search": "PET-MAD relaxed 612 starts, of which 157 left the phase, and r²SCAN+rVV10 relaxed 6. Of PET-MAD's starts, 18 came from the forms that like dopants or hosts take. The others ended -0.37 (out of the phase), +0.16, +0.29, +0.29 and +0.29 eV from this one.", "r²SCAN+rVV10_change_in_the_bonds_far_from_them_A": 0.16, "that_change_in_each_layer_from_the_top_A": [0.3, 0.43, 0.51, 0.29, 0.08, 0.06], "solution_energy_eV_per_Ba": {"r²SCAN+rVV10": 0.643, "r²SCAN": 0.581, "PBEsol": 0.407, "LDA": 0.331, "one-shot HSE06": 0.458, "methods_agree_on_the_sign": "yes"}, "change_from_the_undoped_film_in_the_top's_vacuum_over_the_bottom's_eV": {"r²SCAN+rVV10": 0.47, "r²SCAN": 0.48, "PBEsol": 0.41, "LDA": 0.4}, "the_film's_own_edges_eV": {"r²SCAN+rVV10": {"top": {"ionisation_energy": 5.8, "electron_affinity": 1.72}, "bottom": {"ionisation_energy": 6.41, "electron_affinity": 2.33}, "gap": 4.08}, "one-shot HSE06": {"top": {"ionisation_energy": 6.56, "electron_affinity": 1.35}, "bottom": {"ionisation_energy": 7.17, "electron_affinity": 1.95}, "gap": 5.21}}, "r²SCAN+rVV10_sites": [{"what": "Ba", "depth_under_the_top_layer_A": 5.34, "coordination": 8.7, "bond_A": 2.689, "bader_charge_e": 1.54}, {"what": "O vacancy", "depth_under_the_top_layer_A": 5.82, "distances_to_those_before_A": [1.63]}]}, "in the bottom layer": {"search": "PET-MAD relaxed 942 starts, of which 0 left the phase, and r²SCAN+rVV10 relaxed 3. Of PET-MAD's starts, 10 came from the forms that like dopants or hosts take. The others ended +0.10 and +0.10 eV from this one.", "r²SCAN+rVV10_change_in_the_bonds_far_from_them_A": 0.02, "that_change_in_each_layer_from_the_top_A": [0.01, 0.01, 0.03, 0.07, 0.28, 0.93], "solution_energy_eV_per_Ba": {"r²SCAN+rVV10": -1.859, "r²SCAN": -1.88, "PBEsol": -1.813, "LDA": -1.888, "one-shot HSE06": -1.886, "methods_agree_on_the_sign": "yes"}, "change_from_the_undoped_film_in_the_top's_vacuum_over_the_bottom's_eV": {"r²SCAN+rVV10": -0.22, "r²SCAN": -0.22, "PBEsol": -0.19, "LDA": -0.17}, "the_film's_own_edges_eV": {"r²SCAN+rVV10": {"top": {"ionisation_energy": 5.4, "electron_affinity": 1.65}, "bottom": {"ionisation_energy": 6.71, "electron_affinity": 2.95}, "gap": 3.76}, "one-shot HSE06": {"top": {"ionisation_energy": 6.17, "electron_affinity": 1.32}, "bottom": {"ionisation_energy": 7.47, "electron_affinity": 2.63}, "gap": 4.84}}, "r²SCAN+rVV10_sites": [{"what": "Ba", "depth_under_the_top_layer_A": 13.38, "coordination": 7.2, "bond_A": 2.777, "bader_charge_e": 1.64}, {"what": "O vacancy", "depth_under_the_top_layer_A": 13.03, "distances_to_those_before_A": [2.46]}]}}, "r²SCAN+rVV10_structure_with_the_dopants_in_the_top_layer": {"cell_A": [[5.015, 0.0, 0.0], [0.0, 10.449, 0.0], [0.0, 0.0, 30.4]], "fractional_positions": {"H": "0.4998 0.3873 0.7692; 0.2134 0.0600 0.7481; 0.6769 0.4546 0.2435; 0.2908 0.1830 0.2308", "O": "0.2612 0.1516 0.7508; 0.5400 0.3715 0.7388; 0.5072 0.6403 0.7382; 0.1836 0.9013 0.7329; 0.0604 0.4382 0.6811; 0.9067 0.1852 0.6774; 0.9167 0.6894 0.6773; 0.4166 0.1195 0.6581; 0.4891 0.8582 0.6577; 0.5288 0.3679 0.6570; 0.4554 0.6099 0.6542; 0.0683 0.8169 0.5954; 0.9263 0.0598 0.5954; 0.0659 0.3110 0.5953; 0.9144 0.5648 0.5944; 0.5329 0.3801 0.5749; 0.4613 0.1280 0.5745; 0.5445 0.8796 0.5738; 0.4489 0.6307 0.5737; 0.0752 0.4363 0.5137; 0.9202 0.1848 0.5125; 0.0792 0.9351 0.5120; 0.9213 0.6846 0.5116; 0.5395 0.3674 0.4925; 0.4534 0.1170 0.4923; 0.4557 0.6192 0.4911; 0.5439 0.8678 0.4909; 0.0754 0.3120 0.4334; 0.9158 0.0600 0.4308; 0.0885 0.8082 0.4304; 0.9121 0.5599 0.4303; 0.5326 0.3804 0.4106; 0.4488 0.1272 0.4100; 0.4536 0.6295 0.4072; 0.5516 0.8786 0.4064; 0.8863 0.2002 0.3553; 0.0822 0.9363 0.3528; 0.9244 0.6873 0.3512; 0.0702 0.4417 0.3511; 0.4206 0.1265 0.3289; 0.5230 0.3687 0.3285; 0.5396 0.8744 0.3207; 0.4588 0.6209 0.3202; 0.8582 0.0563 0.2858; 0.0451 0.3060 0.2728; 0.1058 0.8216 0.2681; 0.9156 0.5708 0.2657; 0.5250 0.3953 0.2451; 0.4151 0.1222 0.2434", "Ba": "0.7086 0.0042 0.7259", "Hf": "0.2725 0.7466 0.7010; 0.6942 0.5160 0.6972; 0.2500 0.2619 0.6958; 0.7289 0.2262 0.6190; 0.7232 0.7332 0.6160; 0.2554 0.4800 0.6148; 0.2846 0.9853 0.6133; 0.2661 0.2655 0.5335; 0.7235 0.5150 0.5334; 0.2646 0.7653 0.5326; 0.7358 0.0156 0.5324; 0.2588 0.4836 0.4519; 0.7257 0.2293 0.4508; 0.7364 0.7326 0.4499; 0.2661 0.9807 0.4497; 0.2499 0.2659 0.3713; 0.7102 0.5115 0.3685; 0.2880 0.7690 0.3666; 0.7266 0.0232 0.3653; 0.7933 0.7340 0.2925; 0.2227 0.9944 0.2889; 0.2242 0.4677 0.2877; 0.6898 0.2331 0.2861"}}, "notes_on_the_results": {"doubts": ["The film with the dopants in the middle is only metastable. Another, in which the bonds far from them change by 0.47 Å, lies 0.37 eV a cell lower in r²SCAN+rVV10. No barrier towards the lower film was calculated, so this one may only rest on a shoulder on the way there.", "With the host's own atoms put back, the film with the dopants in the middle relaxes in PET-MAD to 0.42 eV over the undoped film, so its values probably include a lasting rearrangement of the host or its protons.", "The undoped film may have such a lower form too, whether or not its own record has found one, so this doesn't show that the dopants cause it."]}, "run_times": ["a crystal's r²SCAN+rVV10 relaxation in VASP, with steps from PET-MAD, 2 runs (2 to 12 atoms): 98 to 430 s each on 8 vCPUs (AMD EPYC).", "a search of the faces with the learned potential PET-MAD, 4 runs (36 to 78 atoms): 380 to 760 s each on 16 vCPUs (AMD EPYC, Intel Xeon).", "a film's r²SCAN+rVV10 relaxation in VASP, with steps from PET-MAD, 17 runs (77 to 78 atoms): 862 to 2,198 s each on 16 vCPUs (AMD EPYC, Intel Xeon).", "a search of the dopants' sites with the learned potential PET-MAD, 16 runs (77 atoms): 316 to 1,311 s each on 32 vCPUs (AMD EPYC, Intel Xeon).", "a search of the dopants' sites with the learned potential PET-MAD, 10 runs (77 atoms): 55 to 194 s each on 8 vCPUs (AMD EPYC, Intel Xeon).", "a film's single points in VASP, in r²SCAN+rVV10, r²SCAN, PBEsol and the LDA, with Bader's charges by critic2, 4 runs (77 to 78 atoms): 1,553 to 2,333 s each on 16 vCPUs (AMD EPYC, Intel Xeon).", "a film's one-shot HSE06 single point in VASP, after one in r²SCAN+rVV10, 4 runs (77 to 78 atoms): 570 to 615 s each on 32 vCPUs (AMD EPYC).", "a crystal's single points in VASP, in r²SCAN+rVV10, r²SCAN, PBEsol and the LDA, with Bader's charges by critic2, 2 runs (2 to 24 atoms): 71 to 327 s each on 8 vCPUs (AMD EPYC).", "a crystal's one-shot HSE06 single point in VASP, after one in r²SCAN+rVV10, 3 runs (2 to 24 atoms): 39 to 200 s each on 8 vCPUs (AMD EPYC).", "a crystal's r²SCAN+rVV10 relaxation in VASP, with steps from PET-MAD (12 atoms): 473 s on 16 vCPUs (AMD EPYC).", "a crystal's single points in VASP, in r²SCAN+rVV10, r²SCAN, PBEsol and the LDA, with Bader's charges by critic2 (12 atoms): 176 s on 16 vCPUs (AMD EPYC)."]}